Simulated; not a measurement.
{"formula": "SrMgIn6", "space_group": "P4/mmm", "property": "plasma frequency and Fermi velocity", "method": {"name": "r²SCAN", "program": "The DFT code and BoltzTraP2 26.3.1", "known_error": "In our tests on 28 metals, its plasma frequencies missed the measured ones by 13% in the median and were mostly too high, most of all in the magnets Fe and FeSn, at 1.7 and 2.6 times the measured."}, "notes": ["BoltzTraP2 interpolated the bands from 594 irreducible k-points. The sums over the Fermi surface are at 300 K, without spin–orbit coupling. The plasma frequency is Drude's, unscreened. All electrons are taken to have one mean free path λ, which isn't calculated. Correlations that make electrons heavier are left out."], "structure": {"cell": {"a": 4.645, "c": 10.501}, "sites": [["Sr", "1a", 0, 0, 0], ["Mg", "1b", 0, 0, 0.5], ["In", "2h", 0.5, 0.5, 0.1356], ["In", "4i", 0, 0.5, 0.3144]], "relaxed_in": "r²SCAN", "starting_structure": "a calculated one from the Alexandria database"}, "values": {"plasma_frequency_eV": 5.17, "rms_fermi_velocity_1e5_m_per_s": 9.08, "resistivity_times_mean_free_path_1e-16_ohm_m2": 17.6, "lowest_plasma_frequency_eV": 4.68, "highest_plasma_frequency_eV": 5.4, "resistivity_times_mean_free_path_along_best_axis_1e-16_ohm_m2": 17.0, "resistivity_times_mean_free_path_along_worst_axis_1e-16_ohm_m2": 19.0}, "ground_state": {"method": "r²SCAN", "program": "dft", "energy_above_hull_meV_per_atom": 59, "magnetic_order": "none"}, "notes_on_the_results": {"notes": ["The plasma frequency is 5.40 eV in the ab plane and 4.68 along c, with a root mean square of 5.17. On their own k-mesh, these sums have 0.35 states per eV and atom at the Fermi level.", "The resistivity times λ is 17.0 × 10⁻¹⁶ Ω m² in the ab plane and 19.0 along c, with a harmonic mean of 17.6."]}, "run_times": {"this_property": ["r²SCAN single point with band energies, 2 runs (8 atoms, 196 k-points): 19 s (bands at 40 k-points) and 22 s (bands at 105 k-points) on 4 vCPUs (Intel Xeon).", "r²SCAN single point with band energies, 5 runs (8 atoms, 196 k-points): from 8 s to 23 s (both of those: bands at 320 k-points) on 16 vCPUs, summing to 75 s.", "BoltzTraP2, band interpolation and Boltzmann transport, 4 runs (8 atoms, 6 bands): from 11 s (40 irreducible k-points) to 15 s (594 irreducible k-points) on 4 vCPUs (AMD EPYC), summing to 53 s.", "Together these used 26 vCPU-minutes."]}}